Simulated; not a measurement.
{"formula": "CuClF10", "space_group": "P2_1/c", "property": "electric field gradients and quadrupole couplings", "method": {"name": "r²SCAN+rVV10", "program": "dft", "known_error": "In our tests on 74 crystals, 83 quadrupole couplings of various elements lay typically 10% from the measured ones, and within 25% four times in five, though small ones can be far off."}, "notes": ["The gradients are for atoms at rest. Vzz is the tensor's principal value of largest size. A coupling is the size of eQVzz/h, for the isotope's tabulated quadrupole moment Q (Stone, IAEA, INDC(NDS)-0833, 2021). A site's number counts its element's sites in the structure's order.", "The remaining notes are on the crystal's structure and ground state.", "r²SCAN+rVV10 puts Cu's and Ag's filled d levels too high, so such a compound's gap is typically 1 to 2 eV too narrow, and can close."], "structure": {"cell": {"a": 4.31, "b": 8.787, "c": 8.095, "beta": 97.46}, "sites": [["Cu", "2a", 0, 0, 0], ["Cl", "2d", 0.5, 0, 0.5], ["F", "4e", 0.0403, 0.1652, 0.8852], ["F", "4e", 0.2348, 0.5965, 0.3748], ["F", "4e", 0.2387, 0.0458, 0.3484], ["F", "4e", 0.2927, 0.6422, 0.0416], ["F", "4e", 0.331, 0.1045, 0.6235]], "relaxed_in": "r²SCAN+rVV10", "starting_structure": "a calculated one from the Materials Project"}, "values": {"sites": {"Cu": {"Vzz_1e21_V_per_m2": -19.5, "asymmetry": 0.01, "Vzz_axis": "at 89° to its shortest bond (to F)", "isotope": "63Cu", "quadrupole_coupling_size_MHz": 104, "highest_NQR_line_MHz": 52.0}, "Cl": {"Vzz_1e21_V_per_m2": -1.2, "asymmetry": 0.26, "isotope": "35Cl", "quadrupole_coupling_size_MHz": 2.36, "highest_NQR_line_MHz": 1.2}, "F1": {"Vzz_1e21_V_per_m2": 19.9, "asymmetry": 0.12}, "F2": {"Vzz_1e21_V_per_m2": 21.3, "asymmetry": 0.26}, "F3": {"Vzz_1e21_V_per_m2": 38.7, "asymmetry": 0.02}, "F4": {"Vzz_1e21_V_per_m2": 40.2, "asymmetry": 0.03}, "F5": {"Vzz_1e21_V_per_m2": 38.8, "asymmetry": 0.03}}}, "ground_state": {"method": "r²SCAN+rVV10", "program": "dft", "energy_above_hull_meV_per_atom": 102, "magnetic_order": "none"}, "notes_on_the_results": {"notes": ["Among the atoms of Cu, Vzz lies along 2 different directions.", "By Löwdin's projections, Cu's d orbitals hold 8.94 electrons, and dxy + dx²−y² − (dxz + dyz)/2 − dz² is −0.87, with z along the axis of Vzz. These counts move charge from anions to cations, so they compare only between sites with like neighbours, and to about 0.03 electron. A positive imbalance makes Vzz more positive, but uneven p orbitals, which aren't counted, often outweigh it."]}, "run_times": {"this_property": ["r²SCAN+rVV10 single point with electric field gradients (24 atoms, 120 k-points): 21 s on 16 vCPUs (Intel Xeon).", "r²SCAN+rVV10 single point (24 atoms, 120 k-points): 17 s on 16 vCPUs (AMD EPYC).", "Together these used 10 vCPU-minutes."]}}